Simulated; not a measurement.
{"formula": "SrAgBeF5", "space_group": "Cmcm", "property": "band gap", "method": {"name": "HSE06, without phonons or spin–orbit coupling, but for the values that name the coupling", "program": "dft"}, "caution": "The crystal's structure or ground state is in some doubt; see the notes after the results.", "values": {"band_gap_eV": 4.29, "gap_type": "direct", "valence_top_at": "Γ", "conduction_bottom_at": "Γ", "least_direct_gap_eV": 4.29, "band_gap_with_spin_orbit_eV": 4.25}, "structure": {"cell": {"a": 7.207, "b": 9.312, "c": 7.346}, "sites": [["Ag", "4a", 0, 0, 0], ["Sr", "4c", 0, 0.3867, 0.25], ["Be", "4c", 0, 0.7357, 0.25], ["F", "4c", 0, 0.1304, 0.25], ["F", "8f", 0, 0.3679, 0.5837], ["F", "8g", 0.1721, 0.835, 0.25]], "relaxed_in": "r²SCAN", "starting_structure": "a calculated one from the Alexandria database"}, "ground_state": {"method": "r²SCAN", "program": "dft", "energy_above_hull_meV_per_atom": 72, "band_gap_eV": 2.87, "magnetic_order": "none"}, "notes_on_the_results": {"notes": ["The gap with spin–orbit coupling is HSE06's, less the 0.04 eV that the coupling takes from the gap in r²SCAN on this structure.", "The remaining notes are on the crystal's structure and ground state.", "The crystal's relaxation moved far from the starting structure.", "The crystal's relaxation began in space group C2/c with 16 atoms in the primitive cell, and ended within 0.03 Å of the higher symmetry of space group Cmcm."], "on_the_method": {"known_error": "In our tests on ten ionic halides to which it gave 4 to 6 eV, HSE06 was 1.1 to 2.6 eV narrower than the measured band gap."}}, "run_times": {"this_property": ["HSE06 single point with band energies (16 atoms, 45 k-points, bands at 5 k-points): 10 s on 16 vCPUs (AMD EPYC).", "r²SCAN+SOC single point with band energies (16 atoms, 45 k-points, with a search for the band edges over many further k-points): 27 s on 16 vCPUs (Intel Xeon).", "Together these used 9.9 vCPU-minutes.", "Of these, the runs added for a study of the band edges with spin–orbit coupling (methods run: r²SCAN+SOC) used 7.2 vCPU-minutes.", "A calculation may also rest on runs that weren't added for it."]}}